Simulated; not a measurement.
{"material": "P6₂22 NbGe₂(0001) on P-6m2 MoC(11-20)", "family": "joints between two conductors", "design": {"substrate": "MoC", "film": "NbGe2", "fit": 1}, "method": "One abrupt interface between two stoichiometric slabs in vacuum, at 0 K, with the film strained to the substrate. Indices are on the axes of each space group's standard setting. Each crystal was relaxed beforehand in r²SCAN+rVV10 in VASP. The learned potential PET-MAD ranked its faces and endings, and with D3 chose the arrangement, and but for magnetic metals and some other magnets set the film's thinning and inner displacements and each slab's far face, which DFT holds as they are. r²SCAN+rVV10 in our DFT code (PAW, 480 eV, dipole correction) relaxed up to 6 Å on each side of the interface, and the same atoms of each slab alone, for up to three pairs of endings. The values are those of the pair with the highest work of separation less the cost of its two cuts, which is the potential's less what the bare slabs gain in DFT.", "check_against_measurements": {"summary": "The works were compared with published values for 30 pairs. The 6 pairs of solid elements, whose values rest on estimated surface energies, were 0.27 J/m² off (root mean square), but the 24 of a metal on a carbide, nitride or boride, mostly measured as liquid drops and then raised by 28% (the median by which the solid metals' calculated surface energies exceed their liquids' measured surface tensions), were 1.3 J/m² too high on average, and their differences hardly beat predicting none (1.15 against 1.26 J/m²). The work functions of 41 faces, nearly all of elements, were 0.31 eV off, and 0.11 eV too low on average. Works between other compounds, and the distance, are unchecked. About a fifth of the library was added after this comparison: most of its magnets, ordered alloys and semimetals, every crystal of over 24 atoms, and those with Pr, Nd or a noble gas.", "properties": {"work of separation": {"bar": "missed, with an error in a change of 1.18 J/m², against a bar of 0.45 and 1.44 for predicting no change", "least_change_taken_as_resolved": "1.45 J/m²"}, "contact potential": {"bar": "missed, with an error in a change of 0.41 eV, against a bar of 0.30 and 0.82 for predicting no change", "least_change_taken_as_resolved": "0.45 eV"}}}, "warnings": ["Nothing tests how far the two crystals would react in time, or whether this interface could be grown. Other faces, endings or oxygen contents can give very different values."], "substrate": {"formula": "MoC", "space_group": "P-6m2", "lattice_lengths_A": [2.909, 2.909, 2.82], "face": "(11-20)", "cells_in_the_ending": 1, "outer_planes_before_relaxing": "MoC, MoC at 1.5 Å, MoC at 2.9 Å", "on_the_relaxed_bare_face": "each element's outermost atom lies at a depth of 0.0 Å for Mo and 0.1 Å for C", "bare_work_function_eV": 4.3}, "film": {"formula": "NbGe2", "space_group": "P6_222", "lattice_lengths_A": [4.957, 4.957, 6.768], "face": "(0001)", "cells_in_the_ending": 1, "outer_planes_before_relaxing": "NbGe₂, NbGe₂ at 2.3 Å", "on_the_relaxed_bare_face": "each element's outermost atom lies at a depth of 0.0 Å for Ge and 0.5 Å for Nb", "note": "The lattice lengths are the unstrained crystal's, and the bare levels the strained film's.", "bare_work_function_eV": 4.46}, "fit": "2 cells of NbGe₂(0001) on 3 of MoC(11-20), with [11-20] along [1-100], in 42.6 Å² and 84 atoms; the film is strained by +1.6% and −1.5% in the plane and +0.2% along its normal", "values": {"work_of_separation_J_per_m2": 3.64, "shortest_distance_across_A": 2.28, "contact_potential_eV": 0.16}, "standard_errors": {}, "definitions": {"work_of_separation_J_per_m2": "The energy to part the interface into two relaxed slabs, with the film still strained.", "shortest_distance_across_A": "The shortest distance between an atom of the substrate and one of the film.", "contact_potential_eV": "The film's work function less the substrate's, on the bare faces that join."}, "search": ["the learned potential PET-MAD, with D3's dispersion, relaxed 32 placings, and has a work of separation of 3.77 J/m² for this one", "MoC ends, before relaxing and in one cell of its face, in MoC, MoC at 1.5 Å, MoC at 2.9 Å", "NbGe₂ ends, before relaxing and in one cell of its face, in NbGe₂, NbGe₂ at 2.3 Å", "NbGe₂ is chiral, and the search may have laid it in either hand"], "other_endings": [], "bonding": "shortest distance across 2.28 Å (Nb–C, the film's atom first); contacts within 1.17 times their covalent radii and 0.7 Å of both atoms' shortest: Nb–C 4.7 per nm² at 2.28–2.34 Å, Ge–Mo 14.1 per nm² at 2.64–2.72 Å, Nb–Mo 7.0 per nm² at 2.78–2.81 Å", "structure": {"cell_A": [[0.0, 5.038, 0.0], [-8.459, 0.0, 0.0], [0.0, 0.0, 38.4]], "symbols": "Mo C Mo C Mo C Mo C Mo C Mo C Mo C Mo C Mo C Mo C Mo C Mo C Mo C Mo C Mo C Mo C Mo C Mo C Mo C Mo C Mo C Mo C Mo C Mo C Nb Ge Ge Nb Ge Ge Nb Ge Ge Nb Ge Ge Nb Ge Ge Nb Ge Ge Nb Ge Ge Nb Ge Ge Nb Ge Ge Nb Ge Ge Nb Ge Ge Nb Ge Ge", "substrate_atoms": 48, "positions_from_the_learned_potential_A": [[-5.64, 2.45, 7.5], [-4.23, 1.01, 7.6], [-5.64, 0.02, 8.84], [-4.23, 3.39, 8.84], [-5.64, 2.52, 10.3], [-4.23, 0.84, 10.31], [-5.64, 0.0, 11.74], [-4.23, 3.36, 11.75], [-5.64, 2.52, 13.22], [-4.23, 0.84, 13.2], [-5.64, 0.01, 14.64], [-4.23, 3.36, 14.66], [-5.64, 2.56, 16.13], [-4.21, 0.87, 16.1], [-5.64, 0.07, 17.46], [-4.3, 3.45, 17.5], [-2.82, 2.45, 7.5], [-1.41, 1.01, 7.6], [-2.82, 0.02, 8.84], [-1.41, 3.39, 8.84], [-2.82, 2.52, 10.3], [-1.41, 0.84, 10.31], [-2.82, 0.0, 11.74], [-1.41, 3.36, 11.75], [-2.82, 2.52, 13.22], [-1.41, 0.84, 13.2], [-2.82, 5.03, 14.64], [-1.41, 3.34, 14.67], [-2.82, 2.51, 16.12], [-1.41, 0.82, 16.12], [-2.81, 4.95, 17.5], [-1.41, 3.36, 17.48], [-0.0, 2.45, 7.5], [-7.05, 1.01, 7.6], [-8.46, 0.02, 8.84], [-7.05, 3.39, 8.84], [-0.0, 2.52, 10.3], [-7.05, 0.84, 10.31], [-8.46, 0.0, 11.74], [-7.05, 3.36, 11.75], [-8.46, 2.52, 13.22], [-7.05, 0.84, 13.2], [-0.0, 5.03, 14.64], [-7.05, 3.36, 14.66], [-8.45, 2.51, 16.12], [-7.07, 0.86, 16.1], [-0.0, 4.95, 17.5], [-6.97, 3.45, 17.5], [-3.53, 4.6, 30.66], [-4.96, 2.1, 30.9], [-6.34, 4.58, 30.9], [-5.65, 0.82, 28.55], [-4.24, 3.28, 28.57], [-7.05, 3.38, 28.57], [-5.65, 3.34, 26.3], [-4.22, 0.84, 26.31], [-7.08, 0.79, 26.31], [-3.55, 4.59, 24.06], [-4.93, 2.08, 24.04], [-6.37, 4.59, 24.05], [-5.65, 0.8, 21.81], [-4.24, 3.33, 21.74], [-7.06, 3.39, 21.74], [-5.64, 3.06, 19.3], [-4.16, 0.87, 19.51], [-7.15, 0.92, 19.51], [-7.76, 2.08, 30.66], [-0.73, 4.61, 30.9], [-2.11, 2.07, 30.9], [-1.42, 3.34, 28.55], [-0.01, 0.76, 28.57], [-2.82, 0.87, 28.57], [-1.42, 0.82, 26.3], [-8.45, 3.36, 26.31], [-2.85, 3.31, 26.31], [-7.75, 2.09, 24.06], [-0.69, 4.6, 24.08], [-2.14, 2.08, 24.07], [-1.42, 3.36, 21.86], [-8.43, 0.78, 21.86], [-2.87, 0.83, 21.86], [-1.42, 0.9, 19.73], [-0.06, 3.24, 19.51], [-2.8, 3.24, 19.51]], "relaxed_positions_A": [[-5.64, 2.45, 7.5], [-4.23, 1.01, 7.6], [-5.64, 0.02, 8.84], [-4.23, 3.39, 8.84], [-5.64, 2.52, 10.3], [-4.23, 0.84, 10.31], [-5.64, 0.0, 11.74], [-4.23, 3.36, 11.75], [-5.64, 2.53, 13.2], [-4.23, 0.85, 13.19], [-5.64, 0.02, 14.64], [-4.23, 3.37, 14.65], [-5.64, 2.56, 16.15], [-4.22, 0.88, 16.08], [-5.64, 0.07, 17.47], [-4.32, 3.48, 17.53], [-2.82, 2.45, 7.5], [-1.41, 1.01, 7.6], [-2.82, 0.02, 8.84], [-1.41, 3.39, 8.84], [-2.82, 2.52, 10.3], [-1.41, 0.84, 10.31], [-2.82, 0.0, 11.74], [-1.41, 3.36, 11.75], [-2.82, 2.52, 13.2], [-1.41, 0.84, 13.19], [-2.82, 5.04, 14.63], [-1.41, 3.35, 14.65], [-2.82, 2.52, 16.11], [-1.41, 0.84, 16.09], [-2.81, 4.99, 17.48], [-1.4, 3.44, 17.42], [-0.0, 2.45, 7.5], [-7.05, 1.01, 7.6], [-8.46, 0.02, 8.84], [-7.05, 3.39, 8.84], [-0.0, 2.52, 10.3], [-7.05, 0.84, 10.31], [-8.46, 0.0, 11.74], [-7.05, 3.36, 11.75], [-8.46, 2.52, 13.2], [-7.04, 0.85, 13.19], [0.0, 5.04, 14.63], [-7.05, 3.37, 14.65], [-8.46, 2.53, 16.1], [-7.06, 0.88, 16.08], [-0.02, 4.99, 17.49], [-6.97, 3.48, 17.51], [-3.56, 4.56, 30.72], [-4.99, 2.06, 30.96], [-6.36, 4.55, 30.96], [-5.67, 0.78, 28.61], [-4.27, 3.25, 28.63], [-7.08, 3.35, 28.63], [-5.67, 3.3, 26.36], [-4.25, 0.81, 26.37], [-7.1, 0.76, 26.37], [-3.57, 4.56, 24.11], [-4.95, 2.05, 24.1], [-6.41, 4.55, 24.1], [-5.67, 0.78, 21.87], [-4.28, 3.3, 21.79], [-7.09, 3.35, 21.79], [-5.7, 3.07, 19.37], [-4.23, 0.85, 19.56], [-7.11, 0.84, 19.57], [-7.79, 2.05, 30.72], [-0.76, 4.58, 30.96], [-2.13, 2.03, 30.96], [-1.44, 3.3, 28.61], [-0.04, 0.73, 28.63], [-2.85, 0.83, 28.63], [-1.44, 0.78, 26.36], [-8.48, 3.33, 26.37], [-2.87, 3.27, 26.37], [-7.78, 2.04, 24.11], [-0.72, 4.55, 24.12], [-2.17, 2.05, 24.11], [-1.45, 3.33, 21.85], [-8.46, 0.73, 21.9], [-2.89, 0.81, 21.91], [-1.46, 0.72, 19.78], [-0.09, 3.11, 19.45], [-2.86, 3.16, 19.49]], "largest_force_eV_per_A": 0.039}, "run_times": ["structure search with the learned potential PET-MAD and D3 (84 atoms): 89 s on 16 vCPUs (Intel Xeon).", "r²SCAN+rVV10 relaxation of a slab in our DFT code, 3 runs (36 to 84 atoms): 52 to 251 s each on 16 vCPUs (AMD EPYC).", "r²SCAN+rVV10 single point of a slab in our DFT code, 3 runs (36 to 84 atoms): 15 to 138 s each on 16 vCPUs (AMD EPYC, Intel Xeon)."]}